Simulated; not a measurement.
{"formula": "W2FeIr9", "space_group": "P4/mmm", "property": "electric field gradients and quadrupole couplings", "method": {"name": "r²SCAN", "program": "our DFT code", "known_error": "In our tests on 74 crystals, none a known magnet or with a U, 83 quadrupole couplings lay typically 10% from the measured ones, but small ones can be far off, and in four salts with nearly degenerate d orbitals Fe's Mössbauer splittings were mostly 1.6 to 3 times too large."}, "notes": ["The gradients are for atoms at rest. Vzz is the tensor's principal value of largest size. A coupling is the size of eQVzz/h, for the isotope's tabulated quadrupole moment Q (Stone, IAEA, INDC(NDS)-0833, 2021). A site's number counts its element's sites in the structure's order. The gradients are calculated with harder PAW data than usual, which can change the gradients at elements other than Ir by about a tenth.", "Spin–orbit coupling is left out, which can move the gradients at and beside W and Ir. In our tests it moved some heavy elements' by next to nothing, and Bi's in Bi₂Se₃ by over half.", "The remaining notes are on the crystal's structure and ground state.", "r²SCAN can give a metal moments that are too large, or that the real one lacks, and can choose the wrong order."], "caution": "Some of these results are doubtful; see the notes after them.", "structure": {"cell": {"a": 3.854, "c": 11.562}, "sites": [["W", "2g", 0, 0, 0.3265], ["Fe", "1a", 0, 0, 0], ["Ir", "1c", 0.5, 0.5, 0], ["Ir", "2e", 0, 0.5, 0.5], ["Ir", "2h", 0.5, 0.5, 0.3343], ["Ir", "4i", 0, 0.5, 0.1692]], "relaxed_in": "r²SCAN", "starting_structure": "a calculated one from the Alexandria database"}, "values": {"sites": {"W": {"Vzz_1e21_V_per_m2": null}, "Fe": {"Vzz_1e21_V_per_m2": -0.54, "asymmetry": 0.23}}}, "ground_state": {"method": "r²SCAN", "program": "our DFT code", "energy_above_hull_meV_per_atom": 0, "magnetic_order": "antiferromagnetic"}, "repeats": [{"of": "a calculation of field gradients", "report": ["Where the record gives no value, any figure that this repeat has for it isn't a value either.", "Electric field gradients at Ir, by VASP in r²SCAN, for the crystal at rest. Vzz is the tensor's principal value of largest size, in 10²¹ V/m², and η its asymmetry. C_Q is the size of eQVzz/h, for ¹⁹¹Ir, which has spin 3/2 and Q = +816 mb. Every atom is held where it was in our DFT code's calculation of the field gradients.", "Ir1: Vzz = −8.52 along c and η = 0.05, so ¹⁹¹Ir has C_Q = 168 MHz and its NQR line at 84.1 MHz.", "Ir2: Vzz = +2.42 to +2.64 at right angles to c and η = 0.64 to 0.76, so ¹⁹¹Ir has C_Q = 47.8 to 52.0 MHz and its NQR line at 26.1 to 27.7 MHz. A coarser mesh of k-points changes it by 10%.", "Ir3: Vzz = −0.61 along c and η = 0.61, so ¹⁹¹Ir has C_Q = 12.0 MHz and its NQR line at 6.37 MHz. A coarser mesh of k-points changes it by 33%.", "Ir4: Vzz = −4.23 to −3.73 at right angles to c and η = 0.02, so ¹⁹¹Ir has C_Q = 73.6 to 83.5 MHz and its NQR line at 36.8 to 41.7 MHz.", "Of these sites Ir1 counts, since its gradient is the largest.", "Vzz at other sites: W −0.85, Fe −0.45.", "Spin–orbit coupling is left out, which can move the gradients at and beside W and Ir.", "In our tests in r²SCAN, gradients of over 10²¹ V/m² differed between the two codes by 2.5% in the median, and by 14% or more at one site in ten. At Ir, our DFT code's come from harder PAW data than its usual ones.", "The second code's gradient isn't settled between its two meshes of k-points. The number of sites follows from the structure, which the repeat holds, so it isn't checked."]}], "notes_on_the_results": {"notes": ["In 10²¹ V/m², Vzz comes out as +0.13 (asymmetry 0.92) at W. That isn't given as a value, since it changes much with the k-points.", "At Ir2, a coarser mesh of k-points changes the gradient by 11%.", "At Ir3, a coarser mesh of k-points changes the gradient by 14%.", "By Löwdin's projections, Ir1's d orbitals hold 7.98 electrons, and dxy + dx²−y² − (dxz + dyz)/2 − dz² is +0.08, with z along the axis of Vzz; Ir2's d orbitals hold 7.89 electrons, and dxy + dx²−y² − (dxz + dyz)/2 − dz² is +0.01, with z along the axis of Vzz; Ir4's d orbitals hold 7.90 electrons, and dxy + dx²−y² − (dxz + dyz)/2 − dz² is +0.02, with z along the axis of Vzz. These counts move charge from anions to cations, so they compare only between sites with like neighbours, and to about 0.03 electron. A positive imbalance makes Vzz more positive, but uneven p orbitals, which aren't counted, often outweigh it.", "The gradient at Ir1, Ir2, Ir3 and Ir4 is less sure than the known error says. In our repeats of gradients over 0.3 × 10²¹ V/m² that passed our other checks, our DFT code's and VASP's sizes differed by over a quarter at 17 of 48 sites of Ni and 12 of 44 of Ir, against 4% of all others.", "At Fe, a coarser mesh of k-points may change the gradient by up to a quarter, or by 0.04 × 10²¹ V/m² where it is small.", "The gradients are those of the magnetic state, whose order, uneven filling of the orbitals or slight distortion can give a site a gradient or an asymmetry that the structure's symmetry forbids. Where it makes a site's atoms differ, the largest is given. Vzz runs from −4.57 to −3.99 at Ir4. An NQR line leaves out the hyperfine field of that order, which would split it.", "Where the asymmetry is near 1, Vzz's sign and axis say little."]}, "run_times": {"this_property": ["Our DFT code, r²SCAN single point with electric field gradients (24 atoms, 528 k-points, spin-polarised, 800 eV cutoff): 4.7 min on 32 vCPUs (AMD EPYC).", "Our DFT code, r²SCAN single point with electric field gradients (24 atoms, 270 k-points, spin-polarised, 800 eV cutoff): 4.4 min on 16 vCPUs (AMD EPYC).", "Our DFT code, r²SCAN single point (24 atoms, 270 k-points, spin-polarised): 64 s on 16 vCPUs (AMD EPYC).", "Together these used 4.0 vCPU-hours."]}}